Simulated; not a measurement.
{"formula": "SrAu4Ga8Si", "space_group": "P4mm", "property": "optical response and colour of a metal", "method": {"name": "r²SCAN", "program": "dft", "known_error": "In our tests on 21 metals, its reflectance near 633 nm missed the measured one by 4 percentage points in the median, but by 19 to 28 in copper, TiN and AuAl₂, and in an earlier test by 38 in VN."}, "notes": ["The spectrum is that of independent particles, without local fields or spin–orbit coupling. The free electrons' damping isn't calculated, but taken as 0.1 eV. The transitions between bands are smeared by 0.1 eV, and their lifetimes, which would smooth peaks and dips, are left out.", "A reflectance is a flat surface's at normal incidence, and the colour is that of its mirror reflection in daylight. They and ε are means over polarisations. The film is free-standing and has that mean ε, and the sunlight is AM1.5G. The sphere is far smaller than the wavelength, and a value for a range is a mean over photon energy. The dip is the lowest clear local minimum from 390 to 750 nm, and its place is only rough.", "r²SCAN puts the filled d bands of Au too high, so any transitions from them begin too low, in a true metal by some tenths of an eV.", "The lowest plasmon is taken as the first energy at which ε₁ rises through zero with an ε₂ under 2, or under 5 if that zero is sharp. The strongest peak of energy loss can lie far higher. Over 8 eV ε₁ often grazes zero, so the plasmon can be many eV wide, and another zero could have counted. Its energy hasn't been tested against measurement."], "values": {"unscreened_plasma_energy_of_free_electrons_eV": 5.1, "least_unscreened_plasma_energy_over_polarisations_eV": 3.02, "polarisation_of_plasmon_and_onset": "across c", "lowest_plasmon_eV": 13.98, "interband_onset_eV": null, "reflectance_percent": {"450 nm": 65, "550 nm": 60, "633 nm": 59, "650 nm": 59}, "permittivity_at_633_nm": {"ε1": -4.3, "ε2": 22}, "dip_in_reflectance": {"wavelength_nm": 600, "reflectance_percent": 58}, "interband_ε2": {"0.5 eV": 109, "0.75 eV": 52, "1 eV": 41, "1.25 eV": 27, "1.5 eV": 23, "2 eV": 22, "3 eV": 16, "5 eV": 5.2}, "plasmonic_quality_−ε1/ε2_at_633_nm": 0.2, "colour_CIELAB": {"L*": 82, "a*": 0, "b*": -4, "C*": 4}, "sunlight_absorbed_by_an_opaque_piece_percent": 32, "daylight_through_a_10_nm_film_percent": 18, "width_of_hyperbolic_range_eV": 0.0, "absorption_of_a_small_sphere_in_water_um2_per_um3": {"400 to 700 nm": 12, "700 to 1350 nm": 4.6}, "mean_interband_ε2_from_800_to_2500_nm": 44}, "structure": {"cell": {"a": 4.389, "c": 14.121}, "sites": [["Sr", "1a", 0, 0, 0], ["Au", "1a", 0, 0, 0.2884], ["Au", "1a", 0, 0, 0.7047], ["Au", "1b", 0.5, 0.5, 0.4946], ["Au", "1b", 0.5, 0.5, 0.9154], ["Ga", "2c", 0.5, 0, 0.1863], ["Ga", "2c", 0.5, 0, 0.3909], ["Ga", "2c", 0.5, 0, 0.602], ["Ga", "2c", 0.5, 0, 0.8107], ["Si", "1b", 0.5, 0.5, 0.0885]], "relaxed_in": "r²SCAN", "starting_structure": "a calculated one, made by putting other elements into a structure from the Materials Project or the Crystallography Open Database and relaxing it with the learned potential PET-OMat"}, "ground_state": {"method": "r²SCAN", "program": "dft", "energy_above_hull_meV_per_atom": 8, "magnetic_order": "none"}, "notes_on_the_results": {"notes": ["The free electrons' plasma energy is 5.10 eV (5.9 across c and 3.0 along c). The plasmon is given for light polarised across c, where the crystal conducts best. With the transitions between bands, the lowest plasmon lies at 13.98 eV, where that polarisation's ε₁ rises through zero and ε₂, with the free electrons' part, is 0.78.", "For light polarised across c, the ε₂ of the transitions between bands is already over 1 at 0.3 eV, the lowest energy that is looked at, so no onset is given. A clear window, in which it stays under 1 just above the plasmon, is looked for only where the plasmon lies under 5 eV.", "At 633 nm, depending on the polarisation, it reflects 61% across c and 55% along c, a contrast of 6 points.", "The absorption of a small sphere of it in water has no strong, clear peak between 0.5 and 5 eV, but rises to 100 μm² per μm³ by 5 eV. The sphere's plasmon needs ε₁ near −3.5 and a small ε₂.", "From 2.36 eV to 2.46 eV, ε₁ is negative for one polarisation and positive for another. But to count as hyperbolic it has to be larger in size than ε₂ in both, and no such range is 0.05 eV wide. Within that stretch it comes nearest at 2.40 eV, where ε is −11 + 25i across c and 0.34 + 21i along c."]}, "run_times": {"this_property": ["r²SCAN single point with independent-particle optics (14 atoms, 294 k-points, 183 bands, k·p interpolation between the k-points): 3.5 min on 4 vCPUs (AMD EPYC)."]}}